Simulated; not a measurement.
{"material": "monolayer WSSe (Se side down) on TaC(100)", "family": "contacts to monolayer semiconductors", "design": {"channel": "Se-down-WSSe", "contact": "TaC", "face": null}, "system": "monolayer WSSe (Se side down) on TaC(100)", "channel": "WSSe (Se side down)", "contact": "TaC", "contact_structure": "rock salt", "contact_face": "(100)", "method": "One unstrained sheet on a slab of the contact, relaxed in r²SCAN+rVV10 by our DFT code, with 0.1 eV of Gaussian smearing, from a structure that the learned potential PET-MAD had chosen and relaxed. The free sheet's HSE06 band edges, with spin–orbit shifts from r²SCAN in VASP, are placed by the electrostatic potential at the sheet's innermost atoms. The values are the cells' weighted mean.", "check_against_measurements": {"summary": "Against published spectra of 18 monolayers on clean conductors (such as those of Bruix et al.), hole barriers were 0.20 eV off (root mean square, and 0.64 at worst), and the change from one channel to another 0.13 eV off, while three monolayer transistors' electron barriers (Xing et al. and Liu et al.) were 0.16 to 0.63 eV under the calculated ones. The change from one contact to another is much less sure: in those spectra it was 0.23 eV off, no better than predicting no change (0.20), and in devices, mostly of thicker flakes that were calculated as one sheet, it was 0.34 eV off against 0.42, a gain that rests on one laboratory's series, with only 5 of 14 large calculated changes measured at half their size or more. One more measured contact gave no result, as its relaxation didn't settle. A later comparison, with one spectrum each of MoSSe, WSSe, PtTe₂, phosphorene, arsenene and PbI₂ (such as that of Sakano et al.), was worse: their hole barriers were 0.38 eV off (0.73 for phosphorene), and a change of channel 0.41 eV, against 0.73 for predicting none. Beyond those, only the dichalcogenides of Mo and W, PtSe₂, InSe and GaSe were compared. The other properties, the metallic compounds and most of the other contacts weren't.", "properties": {"electron barrier": {"bar": "missed, with an error of 0.23 eV in a change of contact in spectra, against 0.20 for predicting no change, though it met the bar in devices and, over all the spectra, for a change of channel", "least_change_taken_as_resolved": "0.45 eV"}, "hole barrier": {"bar": "missed, with an error of 0.23 eV in a change of contact in spectra, against 0.20 for predicting no change, though it met the bar in devices and, over all the spectra, for a change of channel", "least_change_taken_as_resolved": "0.45 eV"}}, "failed": {"a barrier's change between two contacts, against spectra": "an error in a change of 0.23 eV, against a bar of 0.40 and 0.20 for predicting no change, though it beat that against devices"}}, "limits": "This is an ideal, clean and static contact to an undoped sheet, unlike a metal that is evaporated straight onto one. The free sheet's edges are moved rigidly, which leaves out the contact's screening of the gap and the mixing of their states. Barriers read from transistors can be far lower. Only pure Fe, Co and Ni have spin, and no charge density wave is looked for, though a contact's free top layer can relax into one. The sheet can shift one thin slab's work function by up to about 0.3 eV.", "notes": ["its edges are moved with the potential at its middle, so once carriers enter a band that lies on one side, the barriers can be off by about 0.3 eV"], "definitions": "The electron barrier is the sheet's conduction edge less the Fermi level, and the hole barrier the Fermi level less its valence edge. The spacing is between the two facing planes of atoms. The work of separation parts the two without letting either relax.", "free_sheet": {"structure": "Janus 2H", "lattice_A": [3.233, 3.233], "ionisation_energy_eV": 5.216, "electron_affinity_eV": 3.286}, "values": {"electron_barrier_eV": 0.451, "hole_barrier_eV": 1.479, "work_function_of_slab_underside_eV": 3.608, "vacuum_level_change_on_adding_sheet_eV": 0.856, "rigid_work_of_separation_J_per_m2": 0.551, "spacing_between_outer_planes_A": 3.21}, "cells": [{"contact_thickness": "4 planes", "contact_strains": [0.0265, -0.0302], "area_A2": 108.62, "weight": 0.5, "values": {"electron_barrier_eV": 0.419, "hole_barrier_eV": 1.511, "work_function_of_slab_underside_eV": 3.551, "vacuum_level_change_on_adding_sheet_eV": 0.881, "rigid_work_of_separation_J_per_m2": 0.539, "spacing_between_outer_planes_A": 3.238}, "largest_force_eV_per_A": 0.006, "structure_from_learned_potential": {"cell_A": [[-9.699, 0.0, 0.0], [3.233, -11.199, 0.0], [0.0, 0.0, 27.339]], "symbols": ["W", "S", "Se", "W", "S", "Se", "W", "S", "Se", "W", "S", "Se", "W", "S", "Se", "W", "S", "Se", "W", "S", "Se", "W", "S", "Se", "W", "S", "Se", "W", "S", "Se", "W", "S", "Se", "W", "S", "Se", "Ta", "Ta", "Ta", "Ta", "Ta", "Ta", "Ta", "Ta", "Ta", "Ta", "Ta", "C", "C", "C", "C", "C", "C", "C", "C", "C", "C", "C", "Ta", "Ta", "Ta", "Ta", "Ta", "Ta", "Ta", "Ta", "Ta", "Ta", "Ta", "C", "C", "C", "C", "C", "C", "C", "C", "C", "C", "C", "Ta", "Ta", "Ta", "Ta", "Ta", "Ta", "Ta", "Ta", "Ta", "Ta", "Ta", "C", "C", "C", "C", "C", "C", "C", "C", "C", "C", "C", "Ta", "Ta", "Ta", "Ta", "Ta", "Ta", "Ta", "Ta", "Ta", "Ta", "Ta", "C", "C", "C", "C", "C", "C", "C", "C", "C", "C", "C"], "positions_A": [[-9.824, -18.621, 18.778], [-9.81, -16.761, 20.332], [-9.811, -16.748, 17.106], [-11.421, -15.814, 18.806], [-11.412, -13.937, 20.325], [-11.408, -13.955, 17.102], [-13.035, -13.022, 18.784], [-13.052, -11.146, 20.3], [-13.04, -11.17, 17.071], [-6.589, -18.622, 18.794], [-6.585, -16.759, 20.339], [-6.578, -16.756, 17.121], [-8.195, -15.819, 18.799], [-8.182, -13.939, 20.316], [-8.178, -13.969, 17.082], [-9.794, -13.012, 18.776], [-9.802, -11.143, 20.301], [-9.808, -11.143, 17.071], [-11.431, -10.223, 18.767], [-11.442, -8.365, 20.314], [-11.442, -8.35, 17.09], [-3.35, -18.616, 18.785], [-3.34, -16.758, 20.339], [-3.343, -16.736, 17.12], [-4.961, -15.822, 18.812], [-4.961, -13.939, 20.323], [-4.942, -13.979, 17.101], [-6.57, -13.018, 18.764], [-6.574, -11.148, 20.288], [-6.577, -11.159, 17.034], [-8.19, -10.215, 18.754], [-8.196, -8.365, 20.314], [-8.208, -8.324, 17.088], [-4.967, -10.222, 18.745], [-4.968, -8.37, 20.304], [-4.978, -8.338, 17.063], [1.179, -7.132, 13.648], [0.291, -10.187, 13.648], [-0.001, -0.0, 13.657], [-0.887, -3.056, 13.649], [-1.761, -6.11, 13.647], [-2.641, -9.16, 13.648], [-3.825, -2.041, 13.646], [-4.698, -5.094, 13.646], [-5.576, -8.145, 13.651], [-6.759, -1.012, 13.648], [-7.641, -4.07, 13.648], [-3.669, -7.128, 13.855], [-4.554, -10.18, 13.855], [-1.619, -11.201, 13.852], [-5.738, -3.058, 13.848], [-6.612, -6.115, 13.846], [2.207, -9.168, 13.854], [-8.675, -2.032, 13.85], [0.148, -5.088, 13.846], [-0.729, -8.144, 13.85], [-1.916, -1.02, 13.859], [-2.796, -4.073, 13.856], [-6.613, -6.109, 11.487], [2.204, -9.163, 11.487], [-4.556, -10.181, 11.487], [-8.67, -2.036, 11.487], [0.147, -5.091, 11.487], [-0.735, -8.145, 11.487], [-1.91, -1.018, 11.487], [-2.792, -4.072, 11.487], [-3.674, -7.127, 11.487], [-4.85, 0.0, 11.487], [-5.731, -3.054, 11.487], [-1.764, -6.109, 11.59], [-2.645, -9.163, 11.59], [0.294, -10.181, 11.59], [-3.821, -2.036, 11.59], [-4.702, -5.091, 11.59], [-5.584, -8.145, 11.59], [-6.76, -1.018, 11.59], [-7.642, -4.072, 11.59], [1.176, -7.127, 11.59], [3.233, -11.199, 11.59], [-0.882, -3.054, 11.59], [-4.702, -5.091, 9.384], [-5.584, -8.145, 9.384], [-2.645, -9.163, 9.384], [-6.76, -1.018, 9.384], [-7.642, -4.072, 9.384], [1.176, -7.127, 9.384], [3.233, -11.199, 9.384], [-0.882, -3.054, 9.384], [-1.764, -6.109, 9.384], [0.294, -10.181, 9.384], [-3.821, -2.036, 9.384], [0.147, -5.091, 9.266], [-0.735, -8.145, 9.266], [2.204, -9.163, 9.266], [-1.91, -1.018, 9.266], [-2.792, -4.072, 9.266], [-3.674, -7.127, 9.266], [-1.616, -11.199, 9.266], [-5.731, -3.054, 9.266], [-6.613, -6.109, 9.266], [-4.556, -10.181, 9.266], [-8.67, -2.036, 9.266], [-2.792, -4.072, 7.219], [-3.674, -7.127, 7.219], [-0.735, -8.145, 7.219], [-1.616, -11.199, 7.219], [-5.731, -3.054, 7.219], [-6.613, -6.109, 7.219], [-4.556, -10.181, 7.219], [-8.67, -2.036, 7.219], [0.147, -5.091, 7.219], [2.204, -9.163, 7.219], [-1.91, -1.018, 7.219], [-7.642, -4.072, 7.0], [1.176, -7.127, 7.0], [-5.584, -8.145, 7.0], [3.233, -11.199, 7.0], [-0.882, -3.054, 7.0], [-1.764, -6.109, 7.0], [0.294, -10.181, 7.0], [-3.821, -2.036, 7.0], [-4.702, -5.091, 7.0], [-2.645, -9.163, 7.0], [-6.76, -1.018, 7.0]]}, "structure_after_dft": {"cell_A": [[-9.699, 0.0, 0.0], [3.233, -11.199, 0.0], [0.0, 0.0, 27.339]], "symbols": ["W", "S", "Se", "W", "S", "Se", "W", "S", "Se", "W", "S", "Se", "W", "S", "Se", "W", "S", "Se", "W", "S", "Se", "W", "S", "Se", "W", "S", "Se", "W", "S", "Se", "W", "S", "Se", "W", "S", "Se", "Ta", "Ta", "Ta", "Ta", "Ta", "Ta", "Ta", "Ta", "Ta", "Ta", "Ta", "C", "C", "C", "C", "C", "C", "C", "C", "C", "C", "C", "Ta", "Ta", "Ta", "Ta", "Ta", "Ta", "Ta", "Ta", "Ta", "Ta", "Ta", "C", "C", "C", "C", "C", "C", "C", "C", "C", "C", "C", "Ta", "Ta", "Ta", "Ta", "Ta", "Ta", "Ta", "Ta", "Ta", "Ta", "Ta", "C", "C", "C", "C", "C", "C", "C", "C", "C", "C", "C", "Ta", "Ta", "Ta", "Ta", "Ta", "Ta", "Ta", "Ta", "Ta", "Ta", "Ta", "C", "C", "C", "C", "C", "C", "C", "C", "C", "C", "C"], "positions_A": [[-9.824, -18.619, 18.696], [-9.806, -16.762, 20.248], [-9.812, -16.741, 17.013], [-11.415, -15.807, 18.734], [-11.4, -13.928, 20.244], [-11.398, -13.95, 17.014], [-13.027, -13.021, 18.709], [-13.049, -11.142, 20.211], [-13.037, -11.18, 16.977], [-6.591, -18.62, 18.72], [-6.587, -16.759, 20.264], [-6.577, -16.755, 17.038], [-8.19, -15.817, 18.722], [-8.176, -13.935, 20.229], [-8.164, -13.97, 16.988], [-9.785, -13.006, 18.694], [-9.797, -11.136, 20.21], [-9.799, -11.132, 16.973], [-11.427, -10.22, 18.683], [-11.447, -8.366, 20.23], [-11.448, -8.349, 16.997], [-3.35, -18.608, 18.712], [-3.334, -16.753, 20.265], [-3.342, -16.725, 17.04], [-4.958, -15.82, 18.746], [-4.956, -13.934, 20.246], [-4.934, -13.986, 17.017], [-6.562, -13.017, 18.685], [-6.57, -11.142, 20.196], [-6.572, -11.158, 16.952], [-8.186, -10.207, 18.673], [-8.197, -8.36, 20.232], [-8.21, -8.308, 17.0], [-4.962, -10.219, 18.66], [-4.967, -8.368, 20.216], [-4.988, -8.329, 16.975], [1.183, -7.131, 13.679], [0.29, -10.19, 13.682], [-0.003, -0.001, 13.702], [-0.892, -3.052, 13.686], [-1.758, -6.104, 13.673], [-2.636, -9.154, 13.678], [-3.833, -2.045, 13.672], [-4.701, -5.098, 13.672], [-5.572, -8.149, 13.692], [-6.763, -1.007, 13.68], [-7.644, -4.066, 13.675], [-3.666, -7.127, 13.845], [-4.554, -10.178, 13.844], [-1.62, -11.199, 13.842], [-5.74, -3.057, 13.84], [-6.61, -6.116, 13.837], [2.208, -9.17, 13.839], [-8.676, -2.029, 13.839], [0.15, -5.084, 13.836], [-0.725, -8.142, 13.839], [-1.918, -1.02, 13.844], [-2.796, -4.073, 13.845], [-6.613, -6.109, 11.506], [2.204, -9.163, 11.506], [-4.556, -10.181, 11.506], [-8.67, -2.036, 11.506], [0.147, -5.091, 11.506], [-0.735, -8.145, 11.506], [-1.91, -1.018, 11.506], [-2.792, -4.072, 11.506], [-3.674, -7.127, 11.506], [-4.85, 0.0, 11.506], [-5.731, -3.054, 11.506], [-1.764, -6.109, 11.634], [-2.645, -9.163, 11.634], [0.294, -10.181, 11.634], [-3.821, -2.036, 11.634], [-4.702, -5.091, 11.634], [-5.584, -8.145, 11.634], [-6.76, -1.018, 11.634], [-7.642, -4.072, 11.634], [1.176, -7.127, 11.634], [3.233, -11.199, 11.634], [-0.882, -3.054, 11.634], [-4.702, -5.091, 9.43], [-5.584, -8.145, 9.43], [-2.645, -9.163, 9.43], [-6.76, -1.018, 9.43], [-7.642, -4.072, 9.43], [1.176, -7.127, 9.43], [3.233, -11.199, 9.43], [-0.882, -3.054, 9.43], [-1.764, -6.109, 9.43], [0.294, -10.181, 9.43], [-3.821, -2.036, 9.43], [0.147, -5.091, 9.29], [-0.735, -8.145, 9.29], [2.204, -9.163, 9.29], [-1.91, -1.018, 9.29], [-2.792, -4.072, 9.29], [-3.674, -7.127, 9.29], [-1.616, -11.199, 9.29], [-5.731, -3.054, 9.29], [-6.613, -6.109, 9.29], [-4.556, -10.181, 9.29], [-8.67, -2.036, 9.29], [-2.792, -4.072, 7.253], [-3.674, -7.127, 7.253], [-0.735, -8.145, 7.253], [-1.616, -11.199, 7.253], [-5.731, -3.054, 7.253], [-6.613, -6.109, 7.253], [-4.556, -10.181, 7.253], [-8.67, -2.036, 7.253], [0.147, -5.091, 7.253], [2.204, -9.163, 7.253], [-1.91, -1.018, 7.253], [-7.642, -4.072, 7.058], [1.176, -7.127, 7.058], [-5.584, -8.145, 7.058], [3.233, -11.199, 7.058], [-0.882, -3.054, 7.058], [-1.764, -6.109, 7.058], [0.294, -10.181, 7.058], [-3.821, -2.036, 7.058], [-4.702, -5.091, 7.058], [-2.645, -9.163, 7.058], [-6.76, -1.018, 7.058]]}}, {"contact_thickness": "5 planes", "contact_strains": [0.0265, -0.0302], "area_A2": 108.62, "weight": 0.5, "values": {"electron_barrier_eV": 0.483, "hole_barrier_eV": 1.447, "work_function_of_slab_underside_eV": 3.666, "vacuum_level_change_on_adding_sheet_eV": 0.831, "rigid_work_of_separation_J_per_m2": 0.564, "spacing_between_outer_planes_A": 3.183}, "largest_force_eV_per_A": 0.016, "structure_from_learned_potential": {"cell_A": [[-9.699, 0.0, 0.0], [3.233, -11.199, 0.0], [0.0, 0.0, 29.585]], "symbols": ["W", "S", "Se", "W", "S", "Se", "W", "S", "Se", "W", "S", "Se", "W", "S", "Se", "W", "S", "Se", "W", "S", "Se", "W", "S", "Se", "W", "S", "Se", "W", "S", "Se", "W", "S", "Se", "W", "S", "Se", "Ta", "Ta", "Ta", "Ta", "Ta", "Ta", "Ta", "Ta", "Ta", "Ta", "Ta", "C", "C", "C", "C", "C", "C", "C", "C", "C", "C", "C", "Ta", "Ta", "Ta", "Ta", "Ta", "Ta", "Ta", "Ta", "Ta", "Ta", "Ta", "C", "C", "C", "C", "C", "C", "C", "C", "C", "C", "C", "Ta", "Ta", "Ta", "Ta", "Ta", "Ta", "Ta", "Ta", "Ta", "Ta", "Ta", "C", "C", "C", "C", "C", "C", "C", "C", "C", "C", "C", "Ta", "Ta", "Ta", "Ta", "Ta", "Ta", "Ta", "Ta", "Ta", "Ta", "Ta", "C", "C", "C", "C", "C", "C", "C", "C", "C", "C", "C", "Ta", "Ta", "Ta", "Ta", "Ta", "Ta", "Ta", "Ta", "Ta", "Ta", "Ta", "C", "C", "C", "C", "C", "C", "C", "C", "C", "C", "C"], "positions_A": [[-9.824, -18.621, 21.025], [-9.812, -16.761, 22.579], [-9.812, -16.748, 19.353], [-11.423, -15.814, 21.052], [-11.414, -13.937, 22.572], [-11.411, -13.956, 19.349], [-13.037, -13.021, 21.031], [-13.053, -11.146, 22.547], [-13.042, -11.169, 19.319], [-6.589, -18.622, 21.04], [-6.586, -16.759, 22.586], [-6.579, -16.756, 19.367], [-8.196, -15.819, 21.045], [-8.184, -13.939, 22.563], [-8.18, -13.969, 19.33], [-9.797, -13.012, 21.023], [-9.803, -11.143, 22.547], [-9.809, -11.144, 19.319], [-11.432, -10.223, 21.014], [-11.443, -8.365, 22.561], [-11.442, -8.349, 19.336], [-3.351, -18.616, 21.032], [-3.342, -16.758, 22.585], [-3.344, -16.737, 19.366], [-4.962, -15.822, 21.058], [-4.962, -13.94, 22.57], [-4.944, -13.978, 19.348], [-6.571, -13.018, 21.011], [-6.576, -11.148, 22.535], [-6.578, -11.159, 19.284], [-8.191, -10.216, 21.002], [-8.197, -8.365, 22.56], [-8.208, -8.325, 19.335], [-4.968, -10.222, 20.992], [-4.969, -8.369, 22.551], [-4.978, -8.339, 19.312], [1.178, -7.132, 15.881], [0.291, -10.187, 15.882], [-0.001, -0.001, 15.89], [-0.888, -3.057, 15.883], [-1.762, -6.111, 15.88], [-2.642, -9.16, 15.882], [-3.825, -2.041, 15.88], [-4.699, -5.094, 15.88], [-5.577, -8.146, 15.885], [-6.759, -1.013, 15.881], [-7.642, -4.07, 15.881], [-3.669, -7.128, 16.096], [-4.554, -10.181, 16.095], [-1.619, -11.202, 16.092], [-5.738, -3.059, 16.087], [-6.613, -6.114, 16.086], [2.206, -9.168, 16.093], [-8.675, -2.033, 16.089], [0.148, -5.089, 16.086], [-0.73, -8.144, 16.09], [-1.917, -1.021, 16.099], [-2.796, -4.074, 16.096], [-6.613, -6.109, 13.741], [2.204, -9.163, 13.741], [-4.556, -10.181, 13.741], [-8.67, -2.036, 13.741], [0.147, -5.091, 13.741], [-0.735, -8.145, 13.741], [-1.91, -1.018, 13.741], [-2.792, -4.072, 13.741], [-3.674, -7.127, 13.741], [-4.85, 0.0, 13.741], [-5.731, -3.054, 13.741], [-1.764, -6.109, 13.803], [-2.645, -9.163, 13.803], [0.294, -10.181, 13.803], [-3.821, -2.036, 13.803], [-4.702, -5.091, 13.803], [-5.584, -8.145, 13.803], [-6.76, -1.018, 13.803], [-7.642, -4.072, 13.803], [1.176, -7.127, 13.803], [3.233, -11.199, 13.803], [-0.882, -3.054, 13.803], [-4.702, -5.091, 11.542], [-5.584, -8.145, 11.542], [-2.645, -9.163, 11.542], [-6.76, -1.018, 11.542], [-7.642, -4.072, 11.542], [1.176, -7.127, 11.542], [3.233, -11.199, 11.542], [-0.882, -3.054, 11.542], [-1.764, -6.109, 11.542], [0.294, -10.181, 11.542], [-3.821, -2.036, 11.542], [0.147, -5.091, 11.549], [-0.735, -8.145, 11.549], [2.204, -9.163, 11.549], [-1.91, -1.018, 11.549], [-2.792, -4.072, 11.549], [-3.674, -7.127, 11.549], [-1.616, -11.199, 11.549], [-5.731, -3.054, 11.549], [-6.613, -6.109, 11.549], [-4.556, -10.181, 11.549], [-8.67, -2.036, 11.549], [-2.792, -4.072, 9.371], [-3.674, -7.127, 9.371], [-0.735, -8.145, 9.371], [-1.616, -11.199, 9.371], [-5.731, -3.054, 9.371], [-6.613, -6.109, 9.371], [-4.556, -10.181, 9.371], [-8.67, -2.036, 9.371], [0.147, -5.091, 9.371], [2.204, -9.163, 9.371], [-1.91, -1.018, 9.371], [-7.642, -4.072, 9.286], [1.176, -7.127, 9.286], [-5.584, -8.145, 9.286], [3.233, -11.199, 9.286], [-0.882, -3.054, 9.286], [-1.764, -6.109, 9.286], [0.294, -10.181, 9.286], [-3.821, -2.036, 9.286], [-4.702, -5.091, 9.286], [-2.645, -9.163, 9.286], [-6.76, -1.018, 9.286], [-0.882, -3.054, 7.224], [-1.764, -6.109, 7.224], [1.176, -7.127, 7.224], [0.294, -10.181, 7.224], [-3.821, -2.036, 7.224], [-4.702, -5.091, 7.224], [-2.645, -9.163, 7.224], [-6.76, -1.018, 7.224], [-7.642, -4.072, 7.224], [-5.584, -8.145, 7.224], [0.0, 0.0, 7.224], [-5.731, -3.054, 7.0], [-6.613, -6.109, 7.0], [-3.674, -7.127, 7.0], [-4.556, -10.181, 7.0], [-8.67, -2.036, 7.0], [0.147, -5.091, 7.0], [2.204, -9.163, 7.0], [-1.91, -1.018, 7.0], [-2.792, -4.072, 7.0], [-0.735, -8.145, 7.0], [-1.616, -11.199, 7.0]]}, "structure_after_dft": {"cell_A": [[-9.699, 0.0, 0.0], [3.233, -11.199, 0.0], [0.0, 0.0, 29.585]], "symbols": ["W", "S", "Se", "W", "S", "Se", "W", "S", "Se", "W", "S", "Se", "W", "S", "Se", "W", "S", "Se", "W", "S", "Se", "W", "S", "Se", "W", "S", "Se", "W", "S", "Se", "W", "S", "Se", "W", "S", "Se", "Ta", "Ta", "Ta", "Ta", "Ta", "Ta", "Ta", "Ta", "Ta", "Ta", "Ta", "C", "C", "C", "C", "C", "C", "C", "C", "C", "C", "C", "Ta", "Ta", "Ta", "Ta", "Ta", "Ta", "Ta", "Ta", "Ta", "Ta", "Ta", "C", "C", "C", "C", "C", "C", "C", "C", "C", "C", "C", "Ta", "Ta", "Ta", "Ta", "Ta", "Ta", "Ta", "Ta", "Ta", "Ta", "Ta", "C", "C", "C", "C", "C", "C", "C", "C", "C", "C", "C", "Ta", "Ta", "Ta", "Ta", "Ta", "Ta", "Ta", "Ta", "Ta", "Ta", "Ta", "C", "C", "C", "C", "C", "C", "C", "C", "C", "C", "C", "Ta", "Ta", "Ta", "Ta", "Ta", "Ta", "Ta", "Ta", "Ta", "Ta", "Ta", "C", "C", "C", "C", "C", "C", "C", "C", "C", "C", "C"], "positions_A": [[-9.828, -18.62, 20.906], [-9.807, -16.763, 22.462], [-9.815, -16.738, 19.228], [-11.416, -15.805, 20.951], [-11.395, -13.923, 22.456], [-11.396, -13.95, 19.228], [-13.026, -13.022, 20.923], [-13.051, -11.14, 22.42], [-13.038, -11.187, 19.185], [-6.596, -18.621, 20.934], [-6.59, -16.761, 22.482], [-6.58, -16.756, 19.256], [-8.192, -15.817, 20.938], [-8.174, -13.931, 22.439], [-8.157, -13.974, 19.198], [-9.782, -13.003, 20.902], [-9.795, -11.133, 22.417], [-9.798, -11.126, 19.18], [-11.429, -10.222, 20.892], [-11.452, -8.37, 22.441], [-11.454, -8.351, 19.208], [-3.353, -18.606, 20.926], [-3.334, -16.752, 22.483], [-3.344, -16.722, 19.26], [-4.96, -15.821, 20.966], [-4.956, -13.932, 22.46], [-4.931, -13.992, 19.232], [-6.56, -13.017, 20.895], [-6.569, -11.14, 22.402], [-6.572, -11.159, 19.155], [-8.185, -10.203, 20.879], [-8.2, -8.36, 22.444], [-8.213, -8.298, 19.212], [-4.963, -10.219, 20.864], [-4.969, -8.371, 22.425], [-4.996, -8.325, 19.183], [1.187, -7.14, 15.943], [0.291, -10.198, 15.945], [-0.005, 0.0, 15.974], [-0.898, -3.044, 15.953], [-1.757, -6.1, 15.933], [-2.633, -9.149, 15.94], [-3.837, -2.047, 15.932], [-4.699, -5.104, 15.932], [-5.566, -8.158, 15.962], [-6.765, -0.996, 15.944], [-7.647, -4.062, 15.937], [-3.664, -7.126, 16.116], [-4.553, -10.176, 16.114], [-1.62, -11.2, 16.112], [-5.742, -3.058, 16.108], [-6.61, -6.117, 16.103], [2.208, -9.172, 16.107], [-8.677, -2.027, 16.107], [0.151, -5.083, 16.1], [-0.723, -8.142, 16.106], [-1.92, -1.022, 16.114], [-2.797, -4.074, 16.115], [-6.613, -6.109, 13.829], [2.204, -9.163, 13.829], [-4.556, -10.181, 13.829], [-8.67, -2.036, 13.829], [0.147, -5.091, 13.829], [-0.735, -8.145, 13.829], [-1.91, -1.018, 13.829], [-2.792, -4.072, 13.829], [-3.674, -7.127, 13.829], [-4.85, 0.0, 13.829], [-5.731, -3.054, 13.829], [-1.764, -6.109, 13.831], [-2.645, -9.163, 13.831], [0.294, -10.181, 13.831], [-3.821, -2.036, 13.831], [-4.702, -5.091, 13.831], [-5.584, -8.145, 13.831], [-6.76, -1.018, 13.831], [-7.642, -4.072, 13.831], [1.176, -7.127, 13.831], [3.233, -11.199, 13.831], [-0.882, -3.054, 13.831], [-4.702, -5.091, 11.598], [-5.584, -8.145, 11.598], [-2.645, -9.163, 11.598], [-6.76, -1.018, 11.598], [-7.642, -4.072, 11.598], [1.176, -7.127, 11.598], [3.233, -11.199, 11.598], [-0.882, -3.054, 11.598], [-1.764, -6.109, 11.598], [0.294, -10.181, 11.598], [-3.821, -2.036, 11.598], [0.147, -5.091, 11.6], [-0.735, -8.145, 11.6], [2.204, -9.163, 11.6], [-1.91, -1.018, 11.6], [-2.792, -4.072, 11.6], [-3.674, -7.127, 11.6], [-1.616, -11.199, 11.6], [-5.731, -3.054, 11.6], [-6.613, -6.109, 11.6], [-4.556, -10.181, 11.6], [-8.67, -2.036, 11.6], [-2.792, -4.072, 9.379], [-3.674, -7.127, 9.379], [-0.735, -8.145, 9.379], [-1.616, -11.199, 9.379], [-5.731, -3.054, 9.379], [-6.613, -6.109, 9.379], [-4.556, -10.181, 9.379], [-8.67, -2.036, 9.379], [0.147, -5.091, 9.379], [2.204, -9.163, 9.379], [-1.91, -1.018, 9.379], [-7.642, -4.072, 9.368], [1.176, -7.127, 9.368], [-5.584, -8.145, 9.368], [3.233, -11.199, 9.368], [-0.882, -3.054, 9.368], [-1.764, -6.109, 9.368], [0.294, -10.181, 9.368], [-3.821, -2.036, 9.368], [-4.702, -5.091, 9.368], [-2.645, -9.163, 9.368], [-6.76, -1.018, 9.368], [-0.882, -3.054, 7.27], [-1.764, -6.109, 7.27], [1.176, -7.127, 7.27], [0.294, -10.181, 7.27], [-3.821, -2.036, 7.27], [-4.702, -5.091, 7.27], [-2.645, -9.163, 7.27], [-6.76, -1.018, 7.27], [-7.642, -4.072, 7.27], [-5.584, -8.145, 7.27], [0.0, 0.0, 7.27], [-5.731, -3.054, 7.064], [-6.613, -6.109, 7.064], [-3.674, -7.127, 7.064], [-4.556, -10.181, 7.064], [-8.67, -2.036, 7.064], [0.147, -5.091, 7.064], [2.204, -9.163, 7.064], [-1.91, -1.018, 7.064], [-2.792, -4.072, 7.064], [-0.735, -8.145, 7.064], [-1.616, -11.199, 7.064]]}}], "notes_on_the_results": {"notes": ["the sheet is polar, so its ionisation energy and affinity are those of the side that faces the contact; on the free sheet's far side the vacuum level differs from that side's by +0.71 eV, in r²SCAN"]}, "run_times": ["starting structure from the learned potential PET-MAD, 2 runs (124 to 146 atoms): 49 to 63 s each on 16 vCPUs (AMD EPYC).", "r²SCAN+rVV10 relaxation in our DFT code, 2 runs (124 to 146 atoms): 466 to 480 s each on 60 vCPUs (AMD EPYC, Intel Xeon).", "r²SCAN+rVV10 single point in our DFT code, 2 runs (124 to 146 atoms): 223 to 493 s each on 60 vCPUs (AMD EPYC, Intel Xeon).", "r²SCAN+rVV10 single points on the whole and its two parts in our DFT code, 2 runs (124 to 146 atoms): 232 to 247 s each on 60 vCPUs (Intel Xeon)."]}